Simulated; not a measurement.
{"formula": "CuPtSbS2", "space_group": "Cmc2_1", "property": "Mössbauer parameters", "of": {"nucleus": "121Sb"}, "method": {"name": "r²SCAN", "program": "dft", "known_error": "In our tests its isomer shifts missed 16 measured ones by 0.5 mm/s on average, and its quadrupole couplings missed 83 measured ones of various elements, three of them Sb's, by 10% in the median."}, "notes": ["The parameters are for atoms at rest. Velocities are for the γ ray of 37.13 keV. The coupling is eQVzz, for the ground level's tabulated quadrupole moment Q of −543 mb (Stone, IAEA, INDC(NDS)-0833, 2021).", "The isomer shift is against InSb, from the density at the nucleus by a straight line that is fitted to the measured shifts of 16 sites. In our tests that line put InSb itself at +0.47 mm/s, and not at zero. How well it ranks similar crystals hasn't been tested.", "Spin–orbit coupling is left out, which can move the gradients at and beside Pt and Sb. In our tests it moved some heavy elements' by next to nothing, and Bi's in Bi₂Se₃ by over half.", "The remaining notes are on the crystal's structure and ground state.", "r²SCAN puts Cu's and Ag's filled d levels too high, so such a compound's gap is typically 0.6 to 1.1 eV too narrow, and can close."], "structure": {"cell": {"a": 3.895, "b": 16.112, "c": 6.098}, "sites": [["Cu", "4a", 0, 0.0511, 0], ["Pt", "4a", 0, 0.3305, 0.012], ["Sb", "4a", 0, 0.2674, 0.4019], ["S", "4a", 0, 0.0792, 0.6331], ["S", "4a", 0, 0.3902, 0.6425]], "relaxed_in": "r²SCAN", "starting_structure": "a calculated one, made by putting other elements into a structure from the Materials Project or the Crystallography Open Database and relaxing it with the learned potential PET-OMat"}, "values": {"sites": {"Sb": {"isomer_shift_mm_per_s": -0.1, "quadrupole_coupling_mm_per_s": -10.61, "Vzz_1e21_V_per_m2": 24.2, "asymmetry": 0.11, "Vzz_axis": "towards a neighbouring S"}}}, "ground_state": {"method": "r²SCAN", "program": "dft", "energy_above_hull_meV_per_atom": 0, "magnetic_order": "none"}, "notes_on_the_results": {"notes": ["By Löwdin's projections, Sb's valence shell holds 1.65 s and 2.98 p electrons, of which the p orbital along the axis of Vzz holds 0.80 electrons, and the two across it 1.09 each on average. These counts move charge from anions to cations, so they compare only between sites with like neighbours, and to about 0.03 electron. In our tests such counts followed large changes of a gradient, but not always those of about 10%. In a few test crystals an s electron was worth about −19 mm/s of shift, and a p electron +1."]}, "run_times": {"this_property": ["r²SCAN single point with electric field gradients, 2 runs (10 atoms): 28 s (960 k-points) and 37 s (2,058 k-points) on 16 vCPUs (AMD EPYC).", "r²SCAN single point (10 atoms, 450 k-points): 59 s on 4 vCPUs (AMD EPYC).", "Together these used 21 vCPU-minutes."]}}